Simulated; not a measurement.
{"formula": "Zn2GaTaN4", "space_group": "Pmn2_1", "property": "refractive index and optical absorption", "method": {"name": "r²SCAN by independent particles, moved to HSE06's gap, without excitons, local fields, phonons or spin–orbit coupling", "program": "dft", "known_error": "In our tests on 54 crystals with direct gaps over 1.2 eV, it missed the refractive index measured below the gap by 3% on average, while Abbe numbers were about a quarter too high, and absorption near the edge was often only half the measured."}, "notes": ["The onsets share the error of HSE06's gap. In our tests on 150 semiconductors to which it gave 1 to 4 eV, HSE06 missed the measured gap by 0.3 eV on average, and was up to about 1 eV too narrow in ionic ones.", "The remaining notes are on the crystal's structure and ground state.", "The gap in r²SCAN is typically 20 to 30% too narrow, by our tests."], "structure": {"cell": {"a": 6.546, "b": 5.661, "c": 5.277}, "sites": [["Zn", "4b", 0.2498, 0.1685, 0], ["Ga", "2a", 0, 0.6732, -0.0002], ["Ta", "2a", 0, 0.3335, 0.5006], ["N", "2a", 0, 0.3498, 0.134], ["N", "2a", 0, 0.6536, 0.6306], ["N", "4b", 0.2503, 0.1735, 0.6117]], "relaxed_in": "r²SCAN", "starting_structure": "a calculated one from the Alexandria database"}, "values": {"refractive_index_at_long_wavelengths": 2.38, "electronic_permittivity": 5.64, "refractive_index_at_589_nm": 2.45, "refractive_index_at_589_nm_by_polarisation": {"along a": 2.44, "along b": 2.43, "along c": 2.49}, "birefringence_at_long_wavelengths": 0.05, "birefringence_at_589_nm": 0.059, "abbe_number": 25, "onset_of_direct_absorption_at_1_per_μm_eV": 4.25, "onset_above_band_gap_eV": 0.39, "onset_of_direct_absorption_at_10_per_μm_eV": 4.88, "direct_absorption_at_589_nm_per_μm": 0, "efficiency_of_an_ideal_solar_cell_0.5_μm_thick_by_direct_absorption_percent": 0.0}, "ground_state": {"method": "r²SCAN", "program": "dft", "energy_above_hull_meV_per_atom": 2, "magnetic_order": "none"}, "notes_on_the_results": {"notes": ["Every transition is moved up by 0.88 eV, which makes the least direct gap 3.99 eV, as in HSE06. The band gap in HSE06 is 3.86 eV, and without phonons nothing is absorbed between the two.", "The transition across r²SCAN's least direct gap, at Γ, is forbidden or nearly so: its Kane energy 2|p|²/m is under 0.01 eV. The first transition at that point whose mean Kane energy is 1 eV or more lies 0.23 eV higher.", "Some polarisation reaches 1 per μm at 4.21 eV, and at 4.75 eV all of them do, a spread of 0.54 eV. By axis, it is first reached at 4.21 eV along a, 4.75 eV along b and 4.66 eV along c.", "Up to 11 eV, the mean ε₂, smoothed, has a peak of 9.9 at 7.3 eV."]}, "run_times": {"this_property": ["HSE06 single point with band energies (16 atoms, 36 k-points, bands at 8 k-points): 29 s on 16 vCPUs (AMD EPYC).", "r²SCAN single point with independent-particle optics, 2 runs (16 atoms, 96 k-points): 25 s (1 k-point for the optics, 35 empty bands) and 4.5 min (55 empty bands) on 4 vCPUs (AMD EPYC).", "Together these used 27 vCPU-minutes."]}}